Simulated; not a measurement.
{"formula": "ScMgIn6", "space_group": "P4/mmm", "property": "orbital make-up of the electronic states", "method": {"name": "r²SCAN, with Löwdin's projections of the states", "program": "our DFT code", "known_error": "In our tests on 61 crystals, our DFT code and VASP agreed within 0.05 eV on a centre and 1 point on a share nine times in ten, but another choice of orbitals often changes a share by 10 to 60% of itself, and typically moves a centre by 0.1 eV, or by 0.3 for an early metal's d and 0.7 for a metal's p."}, "notes": ["Our DFT code projects the states on free atoms' orbitals, made orthogonal by Löwdin's method, and our own script averages over energy, so counts and shares are approximate.", "A shell's centre is the mean energy of the middle 80% of its filled states, over all its element's atoms, and its marks are the means around their 10% and 90% points. Its count includes its share of the bonds, so a formally empty shell has one too.", "Energies are from the Fermi level, and states are counted down to −17 eV. A shell may have gaps between its marks, so its centre is a mean and needn't be a level. Weight in a distant band can pull a mark far out, and the centre too.", "Densities of states are of both spins, and are converged to about 5%, except beside narrow peaks and in dips. Those at the Fermi level are averaged over about 0.1 eV, so beside a steep edge they take in its tail.", "The rest of the states lies in shells that aren't named, such as most elements' outer s, or in no orbital, as between the atoms. Most metals' empty p shells aren't projected on, so their neighbours' counts and shares take in part of that weight.", "The d shell of Sc is wide enough to take in part of the neighbours' states, so its weight in the filled states and at the Fermi level can be too high.", "These states are calculated without spin–orbit coupling, which would split In 5p."], "values": {"filled_shells": {"Sc 3d": {"electrons_per_atom": 1.9, "centre_eV": -1.61, "lower_mark_eV": -5.0, "upper_mark_eV": -0.2}, "In 5s": {"electrons_per_atom": 1.2, "centre_eV": -5.29, "lower_mark_eV": -8.9, "upper_mark_eV": -1.3}, "In 5p": {"electrons_per_atom": 2.1, "centre_eV": -3.45, "lower_mark_eV": -7.7, "upper_mark_eV": -0.7}}, "states_at_the_fermi_level_per_eV_per_atom": 0.53, "mean_states_per_eV_per_atom_in_ranges_from_the_fermi_level": {"−1.5 to 0 eV": 0.45, "−0.3 to 0 eV": 0.47, "0 to 0.3 eV": 0.55, "0 to 1.5 eV": 0.53}, "shares_at_the_fermi_level_percent": {"In 5p": 44, "Sc 3d": 27, "In 5s": 19, "the rest": 10}, "states_at_the_fermi_level_per_eV_per_atom_of_its_element": {"Sc 3d": 1.14, "In 5s": 0.14, "In 5p": 0.31}}, "structure": {"cell": {"a": 6.479, "c": 4.457}, "sites": [["Sc", "1a", 0, 0, 0], ["Mg", "1c", 0.5, 0.5, 0], ["In", "2f", 0, 0.5, 0], ["In", "4k", 0.2506, 0.2506, 0.5]], "relaxed_in": "r²SCAN", "starting_structure": "a calculated one from the Alexandria database"}, "ground_state": {"method": "r²SCAN", "program": "our DFT code", "energy_above_hull_meV_per_atom": 41, "magnetic_order": "none"}, "notes_on_the_results": {"notes": ["Within 1.5 eV of the Fermi level the density of states, per eV and atom and averaged over about 0.1 eV, is highest (0.70) at the upper end of that range. Within 1.5 eV of the Fermi level it is lowest (0.37) at +0.50 eV."]}, "run_times": {"this_property": ["Our DFT code, r²SCAN single point with density of states (8 atoms, 288 k-points, 1,500-point k-mesh for the density of states): 15 s on 16 vCPUs (AMD EPYC)."]}}